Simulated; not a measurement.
{"formula": "CaPuIrO6", "space_group": "P-31c", "property": "refractive index and optical absorption", "method": {"name": "r²SCAN by independent particles, moved to HSE06's gap, without excitons, local fields, phonons or spin–orbit coupling", "program": "dft", "known_error": "In our test on PbTe, whose gap spin–orbit coupling nearly closes, this method falsely made it a solar cell of 28% efficiency."}, "notes": ["Spin–orbit coupling, which is left out, splits a partly filled f shell, and may change the gap and this spectrum markedly.", "The onsets share the error of HSE06's gap. We have no test on such magnets, and in our tests on four magnetic dioxides of actinides HSE06 missed the measured gap by 0.3 eV on average.", "Coordinates of k are in the reciprocal axes of the conventional cell.", "The remaining notes are on the crystal's structure and ground state.", "A partly filled 5f shell has several states in r²SCAN, and a calculation can end in one that is up to 0.1 eV per atom above the lowest, with another gap and another ranking of the magnetic orders.", "r²SCAN puts the filled 5f levels of plutonium too high and the empty ones too low, so the real gap may be much wider than r²SCAN's, as it was by 1.5 to 2 eV in our tests of three dioxides.", "With spin–orbit coupling a gap in r²SCAN is usually too narrow, so it needn't be nearer the real one than the gap without.", "The magnetic orders were compared without spin–orbit coupling, which is strong on Ir, and can change which is lowest.", "r²SCAN can choose the wrong magnetic order, or give one to a crystal that really has none."], "caution": "Some of these results are doubtful; see the notes after them.", "structure": {"cell": {"a": 5.299, "c": 10.197}, "sites": [["Ca", "2b", 0, 0, 0], ["Pu", "2c", "1/3", "2/3", 0.25], ["Ir", "2d", "2/3", "1/3", 0.25], ["O", "12i", 0.0203, 0.3636, 0.6411]], "relaxed_in": "r²SCAN", "starting_structure": "a calculated one from the Alexandria database"}, "values": {"refractive_index_at_long_wavelengths": 3.65, "electronic_permittivity": 14.3, "refractive_index_at_589_nm": 0.75, "refractive_index_at_589_nm_by_polarisation": {"across c": 0.1, "along c": 2.06}, "birefringence_at_long_wavelengths": 2.059, "birefringence_at_589_nm": 1.96, "abbe_number": null, "onset_of_direct_absorption_at_1_per_μm_eV": 0.96, "onset_above_band_gap_eV": 0.0, "onset_of_direct_absorption_at_10_per_μm_eV": 0.96, "direct_absorption_at_589_nm_per_μm": 19, "efficiency_of_an_ideal_solar_cell_0.5_μm_thick_by_direct_absorption_percent": 30.1}, "ground_state": {"method": "r²SCAN", "program": "dft", "energy_above_hull_meV_per_atom": 85, "magnetic_order": "antiferromagnetic"}, "notes_on_the_results": {"notes": ["Spin–orbit coupling takes much of r²SCAN's gap, so this spectrum, which lacks it, may be far from the real one.", "Every transition is moved up by 0.70 eV, which makes the least direct gap 0.96 eV, as in HSE06. That is also its band gap.", "The transition across r²SCAN's least direct gap, at a point near k = (0.33, 0.33, 0.47), is weak: its Kane energy 2|p|²/m is 0.27 eV, as a mean over polarisations (0.40 across c and 0.00 along c). That is summed over the 2 transitions within about 0.03 eV of the lowest. No transition at that point up to 3.0 eV higher has a mean Kane energy of 1 eV. But absorption is strong just above that gap, so the transition across the least direct gap doesn't describe the edge.", "Some polarisation reaches 1 per μm at 0.96 eV, and at 1.34 eV all of them do, a spread of 0.38 eV. By axis, it is first reached at 0.96 eV across c and 1.34 eV along c.", "Up to 8 eV, the mean ε₂, smoothed by 0.1 eV, has 7 peaks, of which the lowest in energy and the most prominent are 26 at 1.1 eV, 20 at 1.4 eV, 4.4 at 2.7 eV and 4.5 at 5.9 eV.", "Light of 589 nm lies above the direct gap, so the index there is the real part of a complex one, which we haven't tested and which can change fast with the wavelength. The mean index rises by 1.7725 from 656 to 486 nm, for an Abbe number of -0.1, which doesn't count, since the crystal absorbs at or near those wavelengths.", "The mean indices, the absorption, its onsets and the efficiency are from n and k averaged over the three principal polarisations, whose permittivities are the eigenvalues of the complex tensor. The electronic permittivity is the mean of those eigenvalues in the static limit, and so needn't be the mean index squared. At 589 nm the three polarisations have indices of 0.10, 0.10 and 2.06, and coefficients 4πk/λ of 28, 28 and 3.1 per μm. Where the polarisations differ much, a real film or powder can be far from their mean, depending on its grains' size and orientation. For the first and second polarisations, ε₁ is negative, and a flat face would reflect 86% of the light, so the coefficient says how fast light dies away inside the crystal, and not how much of a beam is absorbed. Strong transitions at lower photon energies push at least one polarisation's ε₁ near or below zero there. Local fields and those transitions' lifetimes would move and weaken that resonance, so the values at this wavelength are only rough.", "Sunlight (AM1.5G) offers 50.6 mA/cm² above the band gap of 0.96 eV, of which a film 500 nm thick on a mirror, with no reflection at its front, absorbs 48.9. With only the radiative loss of a perfect absorber with that gap, a film's efficiency would be 30.1%. That is as uncertain as the absorption near the edge.", "The shift exceeds the gap that it corrects, so the strength of the absorption near the edge is uncertain. Where that absorption is strong, the index is uncertain too, even at long wavelengths. In a magnet one shift for all transitions is crude, and those within an ion's own shell, which colour many such crystals, are missing. With Pu, spin–orbit coupling could lower the edge by anything from almost nothing to about 1.2 eV, and no value from this spectrum is corrected for that. If p, d or f levels of Pu and Ir form a band edge, spin–orbit coupling mixes them, which can brighten a weak or forbidden transition, though not one that parity forbids, and can shrink the spread between polarisations. r²SCAN misplaces the f levels of Pu, so the transitions from or to them are unreliable.", "HSE06 can hold up moments and open a false gap in a compound of a 4d or 5d metal that is really a metal, as many ruthenates and molybdates are.", "The remaining notes are on the crystal's structure and ground state.", "The ground state's moments on plutonium are the spins alone, without the orbital moments that spin–orbit coupling brings. The real moments on plutonium, and their order, may be quite different, or they may vanish."]}, "run_times": {"this_property": ["HSE06 single point with band energies, 2 runs (18 atoms, 32 k-points, spin-polarised): 2.7 min (bands at 2 k-points) and 4.4 min (bands at 11 k-points) on 16 vCPUs (AMD EPYC).", "PBEsol+U single point, 10 runs (18 atoms, 12 k-points, spin-polarised): 20 s to 5.8 min each on 4 vCPUs (Intel Xeon), summing to 20 min.", "PBEsol+U search for the lowest filling of the orbitals (18 atoms, 12 k-points, spin-polarised, light settings): 7.7 min on 4 vCPUs (Intel Xeon).", "HSE06 single point with band energies, with its SCF unconverged, 2 runs (18 atoms, 32 k-points, bands at 2 k-points, spin-polarised): 4.9 to 5.6 min each on 16 vCPUs (Intel Xeon).", "r²SCAN single point with independent-particle optics, 2 runs (18 atoms, 196 k-points, spin-polarised): 99 s (1 k-point for the optics, 66 empty bands) and 25 min (98 empty bands, k·p interpolation between the k-points) on 16 vCPUs (Intel Xeon).", "Together these used 14 vCPU-hours."]}}